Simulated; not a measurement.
{"series": "Loss of Me-amd from M(Me-amd) as a radical, in the gas", "what_changes": "the central atom, M", "about": "These values are gathered from the members' own records, and the series may have further members that aren't given here. A pair of members is compared in the methods that have both. The methods disagree on it if two put it in opposite orders, each by more than any stated margin, and it's otherwise too close to tell if one is within that margin. Signs are counted likewise. A percentage is null where the mean size is within the margin. Agreement between methods doesn't show that they're right.", "quantities": [{"quantity": "the reaction's enthalpy at 298 K, in kJ/mol", "methods_and_checks": [{"for": ["Li(Me-amd)", "Ga(Me-amd)", "In(Me-amd)"], "about": "Single points, in Gaussian bases, on PBE0-D3(BJ) structures, with shared vibrational and spin–orbit terms. CCSD(T) is in a triple-zeta basis, with MP2's correction to quadruple zeta. A member may never have been made. The check that follows covers only the members that are marked as within it. On 36 measured main-group bond enthalpies (nearly all to H, halogens or alkyls, and none of them to Ga or In), ωB97M-V is off by a mean of 10 kJ/mol (3.1%), and passes the marks that were set beforehand."}, {"for": ["Cu(Me-amd)", "Ag(Me-amd)"], "about": "Single points, in Gaussian bases, on PBE0-D3(BJ) structures, with shared vibrational and spin–orbit terms. CCSD(T) is in a triple-zeta basis, with MP2's correction to quadruple zeta. A member may never have been made. The check that follows covers only the members that are marked as within it. On 30 measured transition metals' bond enthalpies (nearly all to F, Cl or methyl, and none of them to Zr or Hf), ωB97M-V is off by a mean of 18 kJ/mol (4.8%), and passes the marks that were set beforehand."}], "members": [{"member": "Li(Me-amd)", "note": "The DFT code warned of Me-amd in CCSD(T) (reference not lowest), so that method's value is less sure.", "ωB97M-V": 371.5, "PBE0-D3(BJ)": 348.4, "r²SCAN-D4": 345.8, "ωB97M(2)": 366.9, "CCSD(T)": 371.8}, {"member": "Cu(Me-amd)", "note": "The DFT code warned of Cu in CCSD(T) (reference not lowest), so that method's value is less sure. The DFT code warned of Me-amd in CCSD(T) (reference not lowest), so that method's value is less sure.", "ωB97M-V": 258.9, "PBE0-D3(BJ)": 236.7, "r²SCAN-D4": 248.1, "ωB97M(2)": 272.9, "CCSD(T)": 280.8}, {"member": "Ag(Me-amd)", "note": "The DFT code warned of Me-amd in CCSD(T) (reference not lowest), so that method's value is less sure.", "ωB97M-V": 198.4, "PBE0-D3(BJ)": 171.8, "r²SCAN-D4": 175.0, "ωB97M(2)": 198.1, "CCSD(T)": 195.2}, {"member": "Ga(Me-amd)", "note": "The DFT code warned of Me-amd in CCSD(T) (reference not lowest), so that method's value is less sure.", "ωB97M-V": 348.4, "PBE0-D3(BJ)": 343.0, "r²SCAN-D4": 341.3, "ωB97M(2)": 359.5, "CCSD(T)": 353.8}, {"member": "In(Me-amd)", "note": "In has a degenerate ground state, whose spin–orbit lowering (about 19 kJ/mol to first order) is treated only roughly, and may be missed in part or wholly. Every method shares that error. The DFT code warned of Me-amd in CCSD(T) (reference not lowest), so that method's value is less sure.", "ωB97M-V": 310.9, "PBE0-D3(BJ)": 302.4, "r²SCAN-D4": 301.5, "ωB97M(2)": 320.9, "CCSD(T)": 315.6}], "agreement": {"margin": 4.0, "all methods": {"on_each_member's_sign": {"agree": 5, "disagree": 0}, "on_each_pair's_order": {"agree": 10, "disagree": 0}}, "PBE0-D3(BJ) against ωB97M-V": {"on_each_member's_sign": {"agree": 5, "disagree": 0}, "on_each_pair's_order": {"agree": 10, "disagree": 0}, "mean_difference": -17.2, "mean_absolute_difference_as_percent_of_the_mean_size": 5.8, "mean_absolute_difference_in_changes_between_members_as_percent_of_their_mean_size": 13.1}, "r²SCAN-D4 against ωB97M-V": {"on_each_member's_sign": {"agree": 5, "disagree": 0}, "on_each_pair's_order": {"agree": 10, "disagree": 0}, "mean_difference": -15.3, "mean_absolute_difference_as_percent_of_the_mean_size": 5.1, "mean_absolute_difference_in_changes_between_members_as_percent_of_their_mean_size": 11.8}, "ωB97M(2) against ωB97M-V": {"on_each_member's_sign": {"agree": 5, "disagree": 0}, "on_each_pair's_order": {"agree": 10, "disagree": 0}, "mean_difference": 6.04, "mean_absolute_difference_as_percent_of_the_mean_size": 2.7, "mean_absolute_difference_in_changes_between_members_as_percent_of_their_mean_size": 11.2}, "CCSD(T) against ωB97M-V": {"on_each_member's_sign": {"agree": 5, "disagree": 0}, "on_each_pair's_order": {"agree": 10, "disagree": 0}, "mean_difference": 5.82, "mean_absolute_difference_as_percent_of_the_mean_size": 2.4, "mean_absolute_difference_in_changes_between_members_as_percent_of_their_mean_size": 12.7}}}]}